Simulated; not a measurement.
{"formula": "NiPd4Cu4", "space_group": "I4/mmm", "property": "electric field gradients and quadrupole couplings", "method": {"name": "r²SCAN", "program": "our DFT code", "known_error": "In our tests on 74 crystals, none a known magnet or with a U, 83 quadrupole couplings lay typically 10% from the measured ones, but small ones can be far off, and in four salts with nearly degenerate d orbitals Fe's Mössbauer splittings were mostly 1.6 to 3 times too large."}, "notes": ["The gradients are for atoms at rest. Vzz is the tensor's principal value of largest size. A coupling is the size of eQVzz/h, for the isotope's tabulated quadrupole moment Q (Stone, IAEA, INDC(NDS)-0833, 2021).", "The gradient at Pd is what is left of large parts that cancel. In our repeats of gradients over 0.3 × 10²¹ V/m² that passed our other checks, our DFT code's and VASP's sizes differed by over a quarter at 3 of 36 sites of Pd and 12 of 55 of Pt.", "The gradient at Ni is less sure than the known error says. In our repeats of gradients over 0.3 × 10²¹ V/m² that passed our other checks, our DFT code's and VASP's sizes differed by over a quarter at 17 of 48 sites of Ni and 12 of 44 of Ir, against 4% of all others.", "The gradients are those of the magnetic state, whose order, uneven filling of the orbitals or slight distortion can give a site a gradient or an asymmetry that the structure's symmetry forbids. Where it makes a site's atoms differ, the largest is given. An NQR line leaves out the hyperfine field of that order, which would split it.", "The remaining notes are on the crystal's structure and ground state.", "r²SCAN can give a metal moments that are too large, or that the real one lacks, and can choose the wrong order."], "caution": "Some of these results are doubtful; see the notes after them.", "values": {"sites": {"Ni": {"Vzz_1e21_V_per_m2": -4.81, "asymmetry": 0.0, "isotope": "61Ni", "quadrupole_coupling_size_MHz": 18.9, "highest_NQR_line_MHz": 9.43}, "Pd": {"Vzz_1e21_V_per_m2": 3.12, "asymmetry": 0.65, "isotope": "105Pd", "quadrupole_coupling_size_MHz": 49.8, "highest_NQR_line_MHz": 14.0}, "Cu": {"Vzz_1e21_V_per_m2": 1.47, "asymmetry": 0.39, "Vzz_axis": "at right angles to c", "isotope": "63Cu", "quadrupole_coupling_size_MHz": 7.82, "highest_NQR_line_MHz": 4.01}}}, "structure": {"cell": {"a": 7.841, "c": 3.813}, "sites": [["Ni", "2a", 0, 0, 0], ["Pd", "8i", 0.3205, 0, 0], ["Cu", "8h", 0.3374, 0.3374, 0]], "relaxed_in": "r²SCAN", "starting_structure": "a calculated one from the Alexandria database"}, "ground_state": {"method": "r²SCAN", "program": "our DFT code", "energy_above_hull_meV_per_atom": 44, "magnetic_order": "antiferromagnetic"}, "notes_on_the_results": {"notes": ["By Löwdin's projections, Cu's d orbitals hold 9.78 electrons, and dxy + dx²−y² − (dxz + dyz)/2 − dz² is 0.00, with z along the axis of Vzz. These counts move charge from anions to cations, so they compare only between sites with like neighbours, and to about 0.03 electron. A positive imbalance makes Vzz more positive, but uneven p orbitals, which aren't counted, often outweigh it.", "At Ni and Pd, a coarser mesh of k-points may change the gradient by up to a quarter, or by 0.04 × 10²¹ V/m² where it is small."]}, "run_times": {"this_property": ["Our DFT code, r²SCAN single point with electric field gradients, 2 runs (18 atoms, spin-polarised): 35 s (400 k-points) and 66 s (792 k-points) on 16 vCPUs (AMD EPYC).", "Our DFT code, r²SCAN single point (18 atoms, 640 k-points, spin-polarised): 81 s on 16 vCPUs (AMD EPYC).", "Together these used 49 vCPU-minutes."]}}